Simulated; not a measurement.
{"formula": "Ni3O4", "space_group": "Cmmm", "property": "shifts of the vibrations at Γ with pressure", "method": {"name": "harmonic modes at Γ, from force constants by displacements in r²SCAN+U, in cells with 2% less and more volume, with the shape and atoms relaxed, in the same magnetic order", "program": "The DFT code, with our own scripts for the modes and their slopes", "known_error": "We haven't tested a magnet's slopes against measurement, but in 14 insulators without moments, half of 62 measured slopes, all under 10 cm⁻¹ per GPa, were met within 0.4."}, "notes": ["A Grüneisen parameter is −d ln ν/d ln V, and a slope is that times the frequency over the bulk modulus, both at zero pressure and 0 K.", "Polar modes are taken at their transverse frequencies.", "In our tests, two codes' Grüneisen parameters differed by up to 0.15 for lines above 170 cm⁻¹, and mostly by up to 0.4 for those from 90 to 150, and none under 90 was compared.", "The remaining notes are on the crystal's structure and ground state.", "In our tests on oxides of divalent Mn or Ni, the gap in r²SCAN with a U was mostly too narrow, by up to 1.8 eV.", "r²SCAN+U can choose the wrong magnetic order, or give one to a crystal that really has none."], "structure": {"cell": {"a": 5.943, "b": 8.2, "c": 2.847}, "sites": [["Ni", "2a", 0, 0, 0], ["Ni", "4f", 0.25, 0.25, 0.5], ["O", "4h", 0.2067, 0, 0.5], ["O", "4i", 0, 0.2271, 0]], "relaxed_in": "r²SCAN+U (U = 2.4 eV on Ni)", "starting_structure": "a calculated one from the Materials Project"}, "values": {"highest_mode_slope_cm-1_per_GPa": 1.7, "highest_mode_gruneisen_parameter": 0.44, "least_gruneisen_parameter_of_modes_from_50_cm-1": 0.35, "modes": [{"frequency_cm-1": 176, "symmetry": "B3u", "allowed_in": "infrared", "gruneisen_parameter": 0.71, "slope_cm-1_per_GPa": 0.8, "kinetic_energy_and_motion": "Ni 91%"}, {"frequency_cm-1": 208, "symmetry": "Au", "allowed_in": "neither Raman nor infrared", "gruneisen_parameter": 2.06, "slope_cm-1_per_GPa": 2.6, "kinetic_energy_and_motion": "Ni 100%"}, {"frequency_cm-1": 229, "symmetry": "B1u", "allowed_in": "infrared", "gruneisen_parameter": 0.75, "slope_cm-1_per_GPa": 1.1, "kinetic_energy_and_motion": "Ni 81%, O 19%"}, {"frequency_cm-1": 253, "symmetry": "B2u", "allowed_in": "infrared", "gruneisen_parameter": 1.36, "slope_cm-1_per_GPa": 2.1, "kinetic_energy_and_motion": "Ni 95%"}, {"frequency_cm-1": 287, "symmetry": "B3u", "allowed_in": "infrared", "gruneisen_parameter": 1.4, "slope_cm-1_per_GPa": 2.5, "kinetic_energy_and_motion": "Ni 86%"}, {"frequency_cm-1": 346, "symmetry": "B2u", "allowed_in": "infrared", "gruneisen_parameter": 1.58, "slope_cm-1_per_GPa": 3.3, "kinetic_energy_and_motion": "Ni 85%, O 15%"}, {"frequency_cm-1": 356, "symmetry": "B1g", "allowed_in": "Raman", "gruneisen_parameter": 2.73, "slope_cm-1_per_GPa": 6.0, "kinetic_energy_and_motion": "O 100%; stretches Ni–O"}, {"frequency_cm-1": 391, "symmetry": "B3g", "allowed_in": "Raman", "gruneisen_parameter": 1.98, "slope_cm-1_per_GPa": 4.8, "kinetic_energy_and_motion": "O 100%; stretches Ni–O"}, {"frequency_cm-1": 478, "symmetry": "B1u", "allowed_in": "infrared", "gruneisen_parameter": 1.68, "slope_cm-1_per_GPa": 4.9, "kinetic_energy_and_motion": "O 91%; stretches Ni–O"}, {"frequency_cm-1": 481, "symmetry": "B3u", "allowed_in": "infrared", "gruneisen_parameter": 1.94, "slope_cm-1_per_GPa": 5.7, "kinetic_energy_and_motion": "O 89%; stretches Ni–O"}, {"frequency_cm-1": 492, "symmetry": "B2g", "allowed_in": "Raman", "gruneisen_parameter": 0.52, "slope_cm-1_per_GPa": 1.6, "kinetic_energy_and_motion": "O 100%"}, {"frequency_cm-1": 514, "symmetry": "Ag", "allowed_in": "Raman", "gruneisen_parameter": 0.36, "slope_cm-1_per_GPa": 1.1, "kinetic_energy_and_motion": "O 100%"}, {"frequency_cm-1": 537, "symmetry": "B1u", "allowed_in": "infrared", "gruneisen_parameter": 0.79, "slope_cm-1_per_GPa": 2.6, "kinetic_energy_and_motion": "O 64%, Ni 36%; stretches Ni–O"}, {"frequency_cm-1": 546, "symmetry": "B2u", "allowed_in": "infrared", "gruneisen_parameter": 1.13, "slope_cm-1_per_GPa": 3.8, "kinetic_energy_and_motion": "O 95%; stretches Ni–O"}, {"frequency_cm-1": 581, "symmetry": "B1g", "allowed_in": "Raman", "gruneisen_parameter": 1.24, "slope_cm-1_per_GPa": 4.4, "kinetic_energy_and_motion": "O 100%; stretches Ni–O"}, {"frequency_cm-1": 592, "symmetry": "Ag", "allowed_in": "Raman", "gruneisen_parameter": 0.35, "slope_cm-1_per_GPa": 1.3, "kinetic_energy_and_motion": "O 100%"}, {"frequency_cm-1": 611, "symmetry": "B2u", "allowed_in": "infrared", "gruneisen_parameter": 0.6, "slope_cm-1_per_GPa": 2.2, "kinetic_energy_and_motion": "O 58%, Ni 42%; stretches Ni–O"}, {"frequency_cm-1": 637, "symmetry": "B3u", "allowed_in": "infrared", "gruneisen_parameter": 0.44, "slope_cm-1_per_GPa": 1.7, "kinetic_energy_and_motion": "O 62%, Ni 38%"}], "bulk_modulus_GPa": 163, "percent_change_of_axes_for_1_percent_of_volume": {"a": 0.44, "b": 0.32, "c": 0.23}}, "ground_state": {"method": "r²SCAN+U", "program": "dft", "energy_above_hull_meV_per_atom": 10, "magnetic_order": "antiferromagnetic"}, "notes_on_the_results": {"notes": ["A separate calculation of its harmonic spectrum, by frozen waves, found no imaginary mode at its own wavevectors."]}, "run_times": {"this_property": ["r²SCAN+U relaxation in a fixed cell, 6 runs (14 atoms, 300 k-points, spin-polarised): from 13 s (1 step) to 28 s (2 steps) on 16 vCPUs (AMD EPYC), summing to 2.0 min.", "r²SCAN+U finite-difference Γ-point phonons with their ground state, 3 runs (14 atoms, 192 k-points, spin-polarised): 2.8 to 4.2 min each on 16 vCPUs (AMD EPYC), summing to 11 min.", "Together these used 3.4 vCPU-hours."]}}